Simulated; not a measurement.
{"formula": "Hf4NbSn3", "space_group": "I4/mcm", "property": "Mössbauer parameters", "of": {"nucleus": "119Sn"}, "method": {"name": "r²SCAN", "program": "dft", "known_error": "In our tests its isomer shifts missed 27 measured ones by 0.12 mm/s on average, and its splittings were typically a quarter off, and too large for tin(II)."}, "notes": ["The parameters are for atoms at rest. Velocities are for the γ ray of 23.87 keV. The splitting has the sign of eQVzz, for the excited level's tabulated quadrupole moment Q of −132 mb (Stone, IAEA, INDC(NDS)-0833, 2021). A site's number counts its element's sites in the structure's order.", "The isomer shift is against CaSnO₃ or SnO₂, from the density at the nucleus by a straight line that is fitted to the measured shifts of 27 sites. How well it ranks similar crystals hasn't been tested.", "Spin–orbit coupling is left out, which can move the gradients at and beside Hf and Sn. In our tests it moved some heavy elements' by next to nothing, and Bi's in Bi₂Se₃ by over half."], "structure": {"cell": {"a": 11.036, "c": 5.564}, "sites": [["Hf", "16k", 0.077, 0.2253, 0], ["Nb", "4b", 0, 0.5, 0.25], ["Sn", "4a", 0, 0, 0.25], ["Sn", "8h", 0.1627, 0.6627, 0]], "relaxed_in": "r²SCAN", "starting_structure": "a calculated one from the Alexandria database"}, "values": {"sites": {"Sn1": {"isomer_shift_mm_per_s": 1.6, "quadrupole_splitting_mm_per_s": -1.08, "Vzz_1e21_V_per_m2": 13.0, "asymmetry": 0, "Vzz_axis": "along c (towards a neighbouring Sn)"}, "Sn2": {"isomer_shift_mm_per_s": 1.54, "quadrupole_splitting_mm_per_s": -0.94, "Vzz_1e21_V_per_m2": 10.9, "asymmetry": 0.52, "Vzz_axis": "along c"}}, "mean_isomer_shift_mm_per_s": 1.56}, "ground_state": {"method": "r²SCAN", "program": "dft", "energy_above_hull_meV_per_atom": 12, "magnetic_order": "none"}, "notes_on_the_results": {"notes": ["By Löwdin's projections, Sn1's valence shell holds 1.22 s and 3.08 p electrons, of which the p orbital along the axis of Vzz holds 0.86 electrons, and the two across it 1.11 each on average; Sn2's valence shell holds 1.25 s and 3.12 p electrons, of which the p orbital along the axis of Vzz holds 0.98 electrons, and the two across it 1.07 each on average. These counts move charge from anions to cations, so they compare only between sites with like neighbours, and to about 0.03 electron. In our tests such counts followed large changes of a gradient, but not always those of about 10%. In a few test crystals an s electron was worth about +3.6 mm/s of shift, and a p electron −0.4."]}, "run_times": {"this_property": ["r²SCAN single point with electric field gradients, 2 runs (16 atoms): 33 s (320 k-points) and 48 s (648 k-points) on 16 vCPUs (Intel Xeon).", "r²SCAN single point (16 atoms, 320 k-points): 31 s on 16 vCPUs (Intel Xeon).", "Together these used 30 vCPU-minutes."]}}